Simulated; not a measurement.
{"formula": "CsPrMo2O8", "space_group": "Pccm", "property": "refractive index and optical absorption", "method": {"name": "r²SCAN by independent particles, moved to HSE06's gap, without excitons, local fields, phonons or spin–orbit coupling", "program": "our DFT code"}, "notes": ["The 4f electrons of Pr are held in the core, so every transition from or to them is missing, and the real crystal can absorb light below these onsets.", "The onsets share the error of HSE06's gap. In our tests on 35 oxides of early transition metals to which it gave over 4 eV, HSE06's gap was always wider than the measured one, mostly an edge of absorption, by 1.0 eV on average.", "Coordinates of k are in the reciprocal axes of the conventional cell.", "The remaining notes are on the crystal's structure and ground state.", "Pr is calculated as trivalent, with its 4f electrons held in the core, so their moment and levels are left out. Its PAW file is pslibrary's, regenerated with an added f projector that was set by agreement with VASP.", "Pr's filled 4f level can really lie above the anions' bands, and narrow the gap greatly.", "The gap in r²SCAN is usually too narrow, unless a real 4f level lies inside it."], "values": {"refractive_index_at_long_wavelengths": 1.94, "electronic_permittivity": 3.76, "refractive_index_at_589_nm": 1.98, "refractive_index_at_589_nm_by_polarisation": {"along a": 2.0, "along b": 1.99, "along c": 1.96}, "birefringence_at_long_wavelengths": 0.032, "birefringence_at_589_nm": 0.034, "abbe_number": 31, "onset_of_direct_absorption_at_1_per_μm_eV": 5.42, "onset_above_band_gap_eV": 0.32, "onset_of_direct_absorption_at_10_per_μm_eV": 5.55, "direct_absorption_at_589_nm_per_μm": 0, "efficiency_of_an_ideal_solar_cell_0.5_μm_thick_by_direct_absorption_percent": 0.0}, "structure": {"cell": {"a": 5.139, "b": 9.659, "c": 8.322}, "sites": [["Cs", "2e", 0, 0, 0.25], ["Pr", "2g", 0, 0.5, 0.25], ["Mo", "4q", 0.4814, 0.2991, 0], ["O", "4q", 0.2581, 0.5711, 0], ["O", "4q", 0.376, 0.862, 0], ["O", "8r", 0.27, 0.3075, 0.1687]], "relaxed_in": "r²SCAN", "starting_structure": "a measured one from the Crystallography Open Database"}, "ground_state": {"method": "r²SCAN", "program": "our DFT code", "energy_above_hull_meV_per_atom": 0, "magnetic_order_without_4f_moments": "none"}, "notes_on_the_results": {"notes": ["Every transition is moved up by 1.05 eV, which makes the least direct gap 5.09 eV, as in HSE06. That is also its band gap.", "The transition across r²SCAN's least direct gap, at the zone-boundary point k = (0, 0.5, 0), is forbidden or nearly so: its Kane energy 2|p|²/m is under 0.01 eV. The first transition at that point whose mean Kane energy is 1 eV or more lies 0.42 eV higher.", "Direct absorption that is under 1 per μm, but can still matter in a thick piece, begins at the least direct gap of 5.09 eV.", "Some polarisation reaches 1 per μm at 5.24 eV, and at 5.48 eV all of them do, a spread of 0.24 eV. By axis, it is first reached at 5.24 eV along a, 5.48 eV along b and 5.43 eV along c.", "Up to 12 eV, the mean ε₂, smoothed, has peaks of 6.7 at 6.1 eV and 6.2 at 9.0 eV."], "on_the_method": {"known_error": "We have no test with 4f electrons held in the core, and in our tests on 54 other crystals with direct gaps over 1.2 eV, it missed the refractive index measured below the gap by 3% on average."}}, "run_times": {"this_property": ["Our DFT code, HSE06 single point with band energies (24 atoms, 18 k-points, bands at 6 k-points): 2.5 min on 16 vCPUs (AMD EPYC).", "Our DFT code, r²SCAN single point with independent-particle optics, 2 runs (24 atoms, 54 k-points): 40 s (1 k-point for the optics, 76 empty bands) and 12 min (113 empty bands) on 4 vCPUs (AMD EPYC).", "Together these used 90 vCPU-minutes."]}}